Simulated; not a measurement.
{"formula": "V4MoRu3", "space_group": "Pmmm", "property": "electric field gradients and quadrupole couplings", "method": {"name": "r²SCAN", "program": "dft", "known_error": "In our tests on 74 crystals, none a known magnet or with a U, 83 quadrupole couplings lay typically 10% from the measured ones, but small ones can be far off, and in four salts with nearly degenerate d orbitals Fe's Mössbauer splittings were mostly 1.6 to 3 times too large."}, "notes": ["The gradients are for atoms at rest. Vzz is the tensor's principal value of largest size. A coupling is the size of eQVzz/h, for the isotope's tabulated quadrupole moment Q (Stone, IAEA, INDC(NDS)-0833, 2021). A site's number counts its element's sites in the structure's order.", "The gradients are those of the magnetic state, whose order, uneven filling of the orbitals or slight distortion can give a site a gradient or an asymmetry that the structure's symmetry forbids. Where it makes a site's atoms differ, the largest is given. An NQR line leaves out the hyperfine field of that order, which would split it."], "caution": "Some of these results are doubtful; see the notes after them.", "structure": {"cell": {"a": 3.007, "b": 4.25, "c": 8.503}, "sites": [["V", "1a", 0, 0, 0], ["V", "1c", 0, 0, 0.5], ["V", "2r", 0, 0.5, 0.2467], ["Mo", "1f", 0.5, 0.5, 0], ["Ru", "1h", 0.5, 0.5, 0.5], ["Ru", "2s", 0.5, 0, 0.2557]], "relaxed_in": "r²SCAN", "starting_structure": "a calculated one from the Alexandria database"}, "values": {"sites": {"V1": {"Vzz_1e21_V_per_m2": -1.08, "asymmetry": 0.35, "Vzz_axis": "along b", "isotope": "51V", "quadrupole_coupling_size_MHz": 1.35, "highest_NQR_line_MHz": 0.286}, "V2": {"Vzz_1e21_V_per_m2": 0.59, "asymmetry": 0.3, "Vzz_axis": "along b", "isotope": "51V", "quadrupole_coupling_size_MHz": 0.736, "highest_NQR_line_MHz": 0.156}, "V3": {"Vzz_1e21_V_per_m2": 0.4, "asymmetry": 0.45, "Vzz_axis": "along b", "isotope": "51V", "quadrupole_coupling_size_MHz": 0.508, "highest_NQR_line_MHz": 0.107}, "Mo": {"Vzz_1e21_V_per_m2": -6.91, "asymmetry": 0.11, "isotope": "95Mo", "quadrupole_coupling_size_MHz": 3.68, "highest_NQR_line_MHz": 1.1}, "Ru1": {"Vzz_1e21_V_per_m2": 1.84, "asymmetry": 0.28, "isotope": "101Ru", "quadrupole_coupling_size_MHz": 20.4, "highest_NQR_line_MHz": 6.04}, "Ru2": {"Vzz_1e21_V_per_m2": 3.22, "asymmetry": 0.03, "isotope": "101Ru", "quadrupole_coupling_size_MHz": 35.8, "highest_NQR_line_MHz": 10.7}}}, "ground_state": {"method": "r²SCAN", "program": "dft", "energy_above_hull_meV_per_atom": 8, "magnetic_order": "ferromagnetic"}, "notes_on_the_results": {"notes": ["By Löwdin's projections, V1's d orbitals hold 3.85 electrons, and dxy + dx²−y² − (dxz + dyz)/2 − dz² is −0.17, with z along the axis of Vzz; V2's d orbitals hold 3.80 electrons, and dxy + dx²−y² − (dxz + dyz)/2 − dz² is +0.03, with z along the axis of Vzz; V3's d orbitals hold 3.83 electrons, and dxy + dx²−y² − (dxz + dyz)/2 − dz² is +0.08, with z along the axis of Vzz. These counts move charge from anions to cations, so they compare only between sites with like neighbours, and to about 0.03 electron. A positive imbalance makes Vzz more positive, but uneven p orbitals, which aren't counted, often outweigh it.", "At Mo, Ru1 and Ru2, a coarser mesh of k-points may change the gradient by up to a quarter, or by 0.04 × 10²¹ V/m² where it is small.", "The remaining notes are on the crystal's structure and ground state.", "DFT often gives a metal weak moments that the real one lacks, so this one's may not be real."]}, "run_times": {"this_property": ["r²SCAN single point with electric field gradients, 2 runs (8 atoms, spin-polarised): 77 s (1,728 k-points) and 1.7 min (3,528 k-points) on 16 vCPUs (AMD EPYC).", "r²SCAN single point (8 atoms, 800 k-points, spin-polarised): 39 s on 16 vCPUs (AMD EPYC).", "Together these used 58 vCPU-minutes."]}}